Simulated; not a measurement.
{"formula": "Sc2CrVO6", "space_group": "R3", "property": "infrared spectrum", "method": {"name": "PBEsol+U (U = 2.8 eV on Cr and 2.4 eV on V), from the harmonic vibrations at Γ and the Born charges", "program": "dft", "known_error": "In our tests of r²SCAN on 200 measured infrared and Raman lines of 41 crystals, half of the frequencies were within 1.6% and nine in ten within 7%, soft ones worst, but no intensity was compared with a measurement; none of those tests was in PBEsol+U."}, "notes": ["By symmetry, the optical modes are 9A + 9E, seen in both Raman and infrared spectra.", "The lines are at their harmonic, transverse frequencies. Stability away from Γ wasn't calculated. Only some are described one by one, mostly the strongest. Intensities are areas, averaged over directions and for a mole of the formula as it's written. A relative one has the largest as 100. Brackets give the direction of the field that is absorbed. Only the main shares of the kinetic energy are given. A line with no motion named may still stretch bonds.", "The remaining notes are on the crystal's structure and ground state.", "In our tests on oxides, the gap in r²SCAN with a U missed measured ones by 0.5 eV on average, and was about as often too wide as too narrow.", "r²SCAN+U can choose the wrong magnetic order, or give one to a crystal that really has none."], "caution": "Some of these results are doubtful; see the notes after them.", "structure": {"cell": {"a": 5.179, "c": 13.836}, "sites": [["Sc", "3a", 0, 0, 0], ["Sc", "3a", 0, 0, 0.4997], ["Cr", "3a", 0, 0, 0.7069], ["V", "3a", 0, 0, 0.2096], ["O", "9b", 0.0454, 0.6911, 0.7779], ["O", "9b", 0.0473, 0.3572, 0.2791]], "relaxed_in": "r²SCAN+U (U = 1 eV on Cr and 1 eV on V)", "starting_structure": "a calculated one from the Alexandria database"}, "values": {"infrared_active_lines": 18, "strongest_line_cm-1": 461, "its_intensity_km_per_mol": 3837, "total_intensity_km_per_mol": 10668, "highest_polar_longitudinal_frequency_cm-1": 697, "lines": [{"frequency_cm-1": 218, "symmetry": "A (∥ c)", "relative_intensity": 0, "raman_active": true, "kinetic_energy": "Sc 61%, V 22%"}, {"frequency_cm-1": 271, "symmetry": "E (⊥ c)", "relative_intensity": 22, "raman_active": true, "kinetic_energy": "Sc 49%, V 22%, O 17%"}, {"frequency_cm-1": 331, "symmetry": "E (⊥ c)", "relative_intensity": 12, "raman_active": true, "kinetic_energy": "O 44%, V 28%, Cr 21%"}, {"frequency_cm-1": 356, "symmetry": "A (∥ c)", "relative_intensity": 23, "raman_active": true, "kinetic_energy": "O 65%, V 19%"}, {"frequency_cm-1": 421, "symmetry": "E (⊥ c)", "relative_intensity": 25, "raman_active": true, "kinetic_energy": "O 83%"}, {"frequency_cm-1": 461, "symmetry": "E (⊥ c)", "relative_intensity": 100, "raman_active": true, "kinetic_energy": "O 76%", "motion": "stretches Cr–O and V–O"}, {"frequency_cm-1": 466, "symmetry": "A (∥ c)", "relative_intensity": 27, "raman_active": true, "kinetic_energy": "O 93%"}, {"frequency_cm-1": 500, "symmetry": "A (∥ c)", "relative_intensity": 22, "raman_active": true, "kinetic_energy": "O 92%", "motion": "stretches Cr–O and V–O"}, {"frequency_cm-1": 519, "symmetry": "E (⊥ c)", "relative_intensity": 15, "raman_active": true, "kinetic_energy": "O 92%"}, {"frequency_cm-1": 647, "symmetry": "A (∥ c)", "relative_intensity": 0, "raman_active": true, "kinetic_energy": "O 100%", "motion": "stretches V–O and Cr–O"}], "all_absorbing_lines_cm-1": [218, 250, 268, 271, 295, 331, 356, 370, 386, 405, 421, 461, 466, 500, 519, 552, 592, 647], "their_relative_intensities": [0, 5, 12, 22, 6, 12, 23, 4, 0, 0, 25, 100, 27, 22, 15, 2, 0, 1]}, "ground_state": {"method": "r²SCAN+U", "program": "dft", "energy_above_hull_meV_per_atom": 36, "magnetic_order": "antiferromagnetic"}, "notes_on_the_results": {"notes": ["Perturbation theory here doesn't take r²SCAN+U with spin, so the crystal was relaxed again in PBEsol+U, with a U of 2.8 eV on Cr and 2.4 eV on V. These results are for that crystal, and the structure that is given is the one from which it began. The new cell is 1.1% smaller, and its gap on the k-mesh is 1.64 eV.", "The Born charges, as means over directions and each element's atoms, are 4.05 for Sc, 3.20 for Cr, 3.46 for V and −2.46 for O."]}, "run_times": {"this_property": ["PBEsol+U single point, 4 runs (20 atoms, spin-polarised): from 7 s (32 k-points, light settings) to 25 s (49 k-points) on 4 vCPUs (Intel Xeon), summing to 55 s.", "PBEsol+U single point (20 atoms, 196 k-points, spin-polarised): 26 s on 16 vCPUs (Intel Xeon).", "PBEsol+U search for the lowest filling of the orbitals, 2 runs (20 atoms, 16 k-points, spin-polarised, light settings): 5 to 54 s each on 4 vCPUs (Intel Xeon).", "PBEsol+U relaxation (20 atoms, 49 k-points, spin-polarised, 7 steps): 25 s on 16 vCPUs (Intel Xeon).", "PBEsol+U single point with band energies, 2 runs (20 atoms, 196 k-points, spin-polarised): 17 s (bands at 31 k-points) and 20 s (bands at 47 k-points) on 16 vCPUs (Intel Xeon).", "PBEsol+U DFPT Γ-point phonons, permittivity and Born charges with their ground state (20 atoms, 81 k-points, 200-point k-mesh for the field's response in a reduced basis, spin-polarised): 48 min on 16 vCPUs (AMD EPYC).", "Together these used 13 vCPU-hours."]}}